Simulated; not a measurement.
{"formula": "Y4ScSb5", "space_group": "I4/m", "property": "band gap", "method": {"name": "HSE06, without phonons or spin–orbit coupling, but for the values that name the coupling", "program": "dft", "known_error": "In our tests HSE06 closed several narrow gaps, of up to 0.3 eV, and an optical one of 0.75 eV. A zero can also be false where the real crystal has a lower symmetry."}, "structure": {"cell": {"a": 9.674, "c": 6.137}, "sites": [["Y", "8h", 0.1993, 0.4032, 0], ["Sc", "2a", 0, 0, 0], ["Sb", "2b", 0, 0, 0.5], ["Sb", "8h", 0.0981, 0.7081, 0]], "relaxed_in": "r²SCAN+rVV10", "starting_structure": "a calculated one from the Alexandria database"}, "values": {"band_gap_eV": 0.0, "band_gap_with_spin_orbit_eV": 0.0}, "ground_state": {"method": "r²SCAN+rVV10", "program": "dft", "energy_above_hull_meV_per_atom": 15, "band_gap_eV": 0.0, "band_gap_with_spin_orbit_eV": 0.0, "magnetic_order": "none"}, "notes_on_the_results": {"notes": ["When HSE06 is made self-consistent with spin–orbit coupling, there is still no gap."]}, "run_times": {"this_property": ["HSE06 single point with band energies (10 atoms, 81 k-points, bands at 5 k-points): 42 s on 16 vCPUs (AMD EPYC).", "r²SCAN+SOC single point with band energies (10 atoms, 96 k-points, with a search for the band edges over many further k-points): 14 s on 16 vCPUs (AMD EPYC).", "HSE06+SOC single point with band energies (10 atoms, 81 k-points, bands at 3 k-points): 3.0 min on 32 vCPUs (AMD EPYC).", "r²SCAN single point, 2 runs (10 atoms): 10 s (32 k-points) and 20 s (320 k-points) on 4 vCPUs (AMD EPYC).", "r²SCAN single point with band energies (10 atoms, 160 k-points, bands at 112 k-points): 13 s on 16 vCPUs (AMD EPYC).", "Together these used 1.9 vCPU-hours."]}}